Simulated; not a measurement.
{"formula": "Y3Pt2Ga9", "space_group": "Immm", "property": "vacancy", "of": {"defect": "Pt vacancy", "charge": 0}, "method": {"name": "r²SCAN supercell, relaxed in a fixed cell", "program": "dft", "known_error": "In 25 pure metals the vacancy's energy was 0.3 eV from the measured one on average and up to 1.1 eV off; no alloy or metallic compound was checked, and of magnetic compounds only two oxides, whose O vacancies were 0.3 and 0.9 eV too high."}, "notes": ["It is in a supercell of 56 atoms that repeats every 10.1 Å.", "In the compound the chemical potential of Pt is at most its element's, and wherever it is lower, the vacancy costs less by as much.", "The values leave out spin–orbit coupling."], "structure": {"cell": {"a": 4.184, "b": 9.99, "c": 12.248}, "sites": [["Y", "2a", 0, 0, 0], ["Y", "4i", 0, 0, 0.3233], ["Pt", "4h", 0, 0.2287, 0.5], ["Ga", "2d", 0.5, 0, 0.5], ["Ga", "8l", 0, 0.2794, 0.1292], ["Ga", "8l", 0, 0.3748, 0.3312]], "relaxed_in": "r²SCAN", "starting_structure": "a calculated one from the Materials Project"}, "values": {"formation_energy_with_its_atom_put_in_its_element_eV": 2.23, "the_same_with_no_atom_moved_eV": 2.57, "element_as": "fcc Pt (space group Fm-3m)", "change_of_net_moment_muB": 0.0}, "ground_state": {"method": "r²SCAN", "program": "dft", "energy_above_hull_meV_per_atom": 11, "magnetic_order": "none"}, "notes_on_the_results": {"notes": ["Relaxing moves the nearest atoms: 6 Ga by between 0.31 Å inwards and 0.02 Å outwards.", "The vacancy is set against the supercell relaxed without it, which lies 0.15 eV under the undistorted crystal. A learned potential (PET-OMat) gave DFT its first guess, and found no other low minimum by pushing the atoms around this vacancy. From the undistorted crystal, DFT reached the same energy."]}, "run_times": {"this_property": ["The learned potential PET-OMat, relaxations of a supercell with a vacancy (55 atoms, 1 defect position): 40 s on 16 vCPUs (AMD EPYC).", "r²SCAN relaxation in a fixed cell, 3 runs (18 k-points): from 42 s (55 atoms, 6 steps) to 65 s (56 atoms, 6 steps) on 16 vCPUs (AMD EPYC), summing to 2.5 min.", "r²SCAN single point, 8 runs: from 17 s (55 atoms, 18 k-points) to 1.8 min (55 atoms, 144 k-points) on 16 vCPUs, summing to 7.2 min.", "r²SCAN single point (14 atoms, 72 k-points): 10 s on 4 vCPUs (AMD EPYC).", "Together these used 2.8 vCPU-hours.", "Its runs, timed or not, include those on the perfect crystal, but not any shared ones behind its element's energy."]}}